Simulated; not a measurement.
{"formula": "LaFeF6", "space_group": "Fm-3m", "property": "electronic permittivity and Born charges", "method": {"name": "HSE06 perturbation theory, with the ions held, on the structure from r²SCAN+U (U = 2.5 eV on Fe), in its magnetic order and averaged over that order's domains", "program": "dft", "known_error": "In our tests of HSE06 on 15 magnetic insulators, beside four in which it gave no value or didn't finish, the electronic permittivity was typically 6% from the measured one, and no crystal's mean error was much over 10%, except in two compounds of Eu, whose values were 20 and 51% too high."}, "notes": ["The indices and the reflectance, at normal incidence, hold well below the gap and above the vibrations, and the polarisability is by Clausius and Mossotti's relation.", "Tensors have x along a and y in the plane of a and b, and a Born tensor is that of the atom at its site's listed position, with a row for each direction of the field.", "The structure's stability wasn't tested in HSE06.", "The remaining notes are on the crystal's structure and ground state.", "In our tests on five chlorides and bromides, the gap in r²SCAN with a U was up to 1.5 eV too narrow. We have tested no fluoride, whose gap may be several eV too narrow.", "r²SCAN+U can choose the wrong magnetic order, or give one to a crystal that really has none."], "values": {"electronic_permittivity": 2.05, "refractive_index": 1.43, "principal_refractive_indices": [1.431, 1.431, 1.431], "birefringence": 0.0, "reflectance_below_the_gap": 0.031, "electronic_polarisability_Å3_per_formula_unit": 9.63, "electronic_permittivity_tensor": [[2.05, 0, 0], [0, 2.05, 0], [0, 0, 2.05]], "born_charges_e": [{"site": "La", "mean": 4.08}, {"site": "Fe", "mean": 3.66}, {"site": "F", "mean": -1.29, "tensor": [[-2.59, 0, 0], [0, -0.64, 0], [0, 0, -0.64]]}]}, "structure": {"cell": {"a": 8.541}, "sites": [["La", "4a", 0, 0, 0], ["Fe", "4b", 0.5, 0.5, 0.5], ["F", "24e", 0.2731, 0, 0]], "relaxed_in": "r²SCAN+U (U = 2.5 eV on Fe)", "starting_structure": "a calculated one from the Alexandria database"}, "ground_state": {"method": "r²SCAN+U", "program": "dft", "energy_above_hull_meV_per_atom": 99, "magnetic_order": "antiferromagnetic"}, "run_times": {"this_property": ["HSE06 single point (16 atoms, 16 k-points, spin-polarised): 21 s on 16 vCPUs (AMD EPYC).", "HSE06 DFPT permittivity and Born charges with their ground state (16 atoms, 16 k-points, further k-points of its own for the field's response, spin-polarised): 99 s on 32 vCPUs (Intel Xeon).", "Together these used 58 vCPU-minutes."]}}